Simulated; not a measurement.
{"formula": "K2Np2VS6", "space_group": "C2/m", "property": "relaxed structure and formation energy", "method": {"name": "r²SCAN+rVV10", "program": "dft", "known_error": "On compounds of Pa to Cm in our tests, with or without rVV10, it missed over 50 measured formation enthalpies by 0.07 to 0.08 eV per atom and 147 volumes by 2.2% on average."}, "notes": ["A learned potential took the relaxation's first steps, and DFT finished it. No distortion of lower symmetry was looked for, except any that an order of spins or orbitals brings, so the crystal may be unstable against one.", "The values with spin–orbit coupling rest on a further run, with no atom moved and the spins started along c. All the others leave it out. With Pa to Cm we haven't tested the coupling's effect on the formation energy against measurement, and it can differ much between functionals and between programs.", "The hull is built from a list of measured and predicted phases of these elements, in the same method. Most of those were relaxed by a learned potential and then loosely by DFT, which in a few left the potential's cell as it was.", "In our tests the cohesive energies of 22 transition metals missed by 0.4 eV per atom on average, and a compound carries its elements' errors in proportion.", "In our tests the cohesive energies of Th to Cm missed by up to 1 eV per atom.", "A label such as S1 counts that element's sites, in the structure's order.", "The formation energy is relative to bcc K, α-Np, bcc V and orthorhombic S₈.", "Our list of phases has no other structure of this formula, so none was compared.", "A partly filled 5f shell has several states in r²SCAN, and a calculation can end in one that is up to 0.1 eV per atom above the lowest, with another gap and another ranking of the magnetic orders.", "The moments on neptunium are the spins alone, without the orbital moment, which opposes the spin and is usually as large or larger. The real moments on neptunium, and their order, may be quite different, or they may vanish.", "Neptunium has no stable isotope, so this crystal is radioactive.", "r²SCAN+rVV10 can choose the wrong magnetic order, or give one to a crystal that really has none."], "caution": "Some of these results are doubtful; see the notes after them.", "values": {"formation_energy_eV_per_atom": -1.701, "energy_above_hull_meV_per_atom": 46, "cohesive_energy_eV_per_atom": 4.89, "band_gap_eV": 0.42, "gap_is_direct": true, "least_direct_gap_eV": 0.42, "density_g_per_cm3": 4.59, "volume_Å3_per_atom": 26.17, "magnetic_order": "ferromagnetic", "kind_of_order_is_decided_in_this_method": false, "net_moment_μB_per_formula_unit": 9.0, "formation_energy_with_spin_orbit_eV_per_atom": -1.695, "band_gap_with_spin_orbit_eV": 0.37, "dimensions_of_bonding": 3, "is_polar": false, "nearest_neighbours_Å": {"V–S": 2.55, "Np–S": 2.7, "K–S": 3.15}, "neighbours": {"K": "6 S (2 at 3.15, 2 at 3.16 and 2 at 3.23 Å)", "Np": "6 S (2 at 2.70 and 4 at 2.71 Å) [NpS₆ octahedron, angles 82 to 95°]", "V": "6 S (2 at 2.55 and 4 at 2.57 Å) [VS₆ octahedron]", "S1": "1 V at 2.55 Å, 2 Np at 2.71 Å and 2 K at 3.15 Å", "S2": "1 V at 2.57 Å, 2 Np at 2.70 and 2.71 Å and 2 K at 3.16 and 3.23 Å"}, "shortest_distances_of_other_pairs_Å": {"Np–Np": 3.84, "Np–V": 3.84, "K–K": 3.85}, "lowest_mixture_of_other_formulas": [{"formula": "K2NpS3", "space_group": "C2/m", "share_of_atoms": 0.545, "formation_energy_eV_per_atom": -1.769, "structure_is_from": "Alexandria"}, {"formula": "Np3S5", "space_group": "Pnma", "share_of_atoms": 0.242, "formation_energy_eV_per_atom": -2.07, "structure_is_from": "the Materials Project"}, {"formula": "V3S4", "space_group": "C2/m", "share_of_atoms": 0.212, "formation_energy_eV_per_atom": -1.323, "structure_is_from": "the Materials Project"}], "energy_above_that_mixture_meV_per_atom": 46}, "structure": {"cell": {"a": 6.729, "b": 11.522, "c": 7.758, "beta": 106.84}, "sites": [["K", "4g", 0, 0.1686, 0], ["Np", "4h", 0, 0.3335, 0.5], ["V", "2c", 0, 0, 0.5], ["S", "4i", 0.2486, 0, 0.3063], ["S", "8j", 0.2248, 0.1588, 0.6953]], "relaxed_in": "r²SCAN+rVV10", "before_relaxation": {"source": "a calculated one from the Alexandria database", "space_group": "C2/m", "cell": {"a": 6.692, "b": 11.456, "c": 7.875, "beta": 106.57}, "sites": [["K", "4g", 0, 0.1694, 0], ["Np", "4h", 0, 0.3338, 0.5], ["V", "2c", 0, 0, 0.5], ["S", "4i", 0.2454, 0, 0.3104], ["S", "8j", 0.2217, 0.157, 0.6905]]}}, "notes_on_the_results": {"notes": ["Through its 6 S, Np shares edges with 3 Np and 3 V. Through its 6 S, V shares edges with 6 Np. That count leaves out K.", "The magnetic order is undecided, since the lowest states are too close to rank with confidence.", "The band gap is direct, at the zone-boundary point k = (0, 0, 0.5). Both edges of the gap belong to the majority spin. r²SCAN puts the filled 5f levels of neptunium too high and the empty ones too low, so the real gap may be much wider than r²SCAN's. Here k is in the reciprocal axes of the conventional cell.", "Spin–orbit coupling changes the gap by at most a third, and on average narrows the direct gaps by under a third of the least one, so the bands are taken not to be inverted by it."]}, "run_times": {"relaxation_and_ground_state": ["The learned potential PET-OMat, first guess at the structure, which DFT may not use (11 atoms): 12 s on 4 vCPUs (AMD EPYC).", "r²SCAN+rVV10 single point, 5 runs (11 atoms, spin-polarised): from 46 s (45 k-points, light settings) to 2.4 min (32 k-points) on 4 vCPUs (Intel Xeon), summing to 6.7 min.", "r²SCAN+rVV10 single point, 14 runs (spin-polarised): from 15 s (22 atoms, 30 k-points, light settings) to 4.2 min (22 atoms, 96 k-points) on 16 vCPUs, summing to 14 min.", "r²SCAN+rVV10 relaxation (11 atoms, 63 k-points, spin-polarised, 7 steps): 2.0 min on 16 vCPUs (Intel Xeon).", "r²SCAN+rVV10 single point with band energies, 3 runs (11 atoms, spin-polarised): from 43 s (45 k-points, bands at 14 k-points) to 2.0 min (192 k-points, bands at 114 k-points) on 16 vCPUs (Intel Xeon), summing to 4.6 min.", "r²SCAN+rVV10+SOC single point with band energies, 2 runs (11 atoms, 45 k-points): 3.3 min (with a search for the band edges over many further k-points) and 4.2 min (bands at 14 k-points) on 16 vCPUs (Intel Xeon).", "Together these used 8.0 vCPU-hours."]}}